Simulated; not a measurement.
{"formula": "KNaGdNbO5", "space_group": "P4/nmm", "property": "electric field gradients and quadrupole couplings", "method": {"name": "r²SCAN", "program": "dft", "known_error": "In our tests on 74 crystals, none a known magnet or with a U, 83 quadrupole couplings lay typically 10% from the measured ones, but small ones can be far off, and in four salts with nearly degenerate d orbitals Fe's Mössbauer splittings were mostly 1.6 to 3 times too large."}, "notes": ["The gradients are for atoms at rest. Vzz is the tensor's principal value of largest size. A coupling is the size of eQVzz/h, for the isotope's tabulated quadrupole moment Q (Stone, IAEA, INDC(NDS)-0833, 2021). A site's number counts its element's sites in the structure's order.", "Spin–orbit coupling is left out, which can move the gradients at and beside Gd. In our tests it moved some heavy elements' by next to nothing, and Bi's in Bi₂Se₃ by over half.", "The gradient at Gd is less sure than the known error says: in our tests on three metals, Gd's was 0.4 to 1.6 times the measured one.", "The gradients are those of the magnetic state, whose order, uneven filling of the orbitals or slight distortion can give a site a gradient or an asymmetry that the structure's symmetry forbids. Where it makes a site's atoms differ, the largest is given. An NQR line leaves out the hyperfine field of that order, which would split it.", "The remaining notes are on the crystal's structure and ground state.", "In a wide-gap oxide of Ti, V, Nb, Ta, Mo or W, the gap in r²SCAN is typically 0 to 15% below the measured edge of absorption, by our tests.", "r²SCAN can choose the wrong magnetic order, or give one to a crystal that really has none."], "caution": "The crystal's structure or ground state is in some doubt; see the notes after the results.", "structure": {"origin_choice": 2, "cell": {"a": 5.659, "c": 8.219}, "sites": [["K", "2a", 0.75, 0.25, 0], ["Na", "2c", 0.25, 0.25, 0.2415], ["Gd", "2b", 0.75, 0.25, 0.5], ["Nb", "2c", 0.25, 0.25, 0.74], ["O", "2c", 0.25, 0.25, 0.9643], ["O", "8j", 0.0179, 0.0179, 0.6675]], "relaxed_in": "r²SCAN", "starting_structure": "a calculated one from the Materials Project"}, "values": {"sites": {"K": {"Vzz_1e21_V_per_m2": 2.14, "asymmetry": 0.0, "isotope": "39K", "quadrupole_coupling_size_MHz": 3.12, "highest_NQR_line_MHz": 1.56}, "Na": {"Vzz_1e21_V_per_m2": 0.76, "asymmetry": 0.0, "Vzz_axis": "along c (towards a neighbouring O)", "isotope": "23Na", "quadrupole_coupling_size_MHz": 1.9, "highest_NQR_line_MHz": 0.952}, "Gd": {"Vzz_1e21_V_per_m2": 3.68, "asymmetry": 0.0, "isotope": "155Gd", "quadrupole_coupling_size_MHz": 113, "highest_NQR_line_MHz": 56.6}, "Nb": {"Vzz_1e21_V_per_m2": 9.26, "asymmetry": 0.0, "isotope": "93Nb", "quadrupole_coupling_size_MHz": 71.7, "highest_NQR_line_MHz": 11.9}, "O1": {"Vzz_1e21_V_per_m2": 0.22, "asymmetry": 0.0, "isotope": "17O", "quadrupole_coupling_size_MHz": 0.136, "highest_NQR_line_MHz": 0.041}, "O2": {"Vzz_1e21_V_per_m2": 1.73, "asymmetry": 0.29, "isotope": "17O", "quadrupole_coupling_size_MHz": 1.07, "highest_NQR_line_MHz": 0.317}}}, "ground_state": {"method": "r²SCAN", "program": "dft", "energy_above_hull_meV_per_atom": 0, "magnetic_order": "ferromagnetic", "kind_of_order_is_decided_in_this_method": false}, "notes_on_the_results": {"notes": ["The remaining notes are on the crystal's structure and ground state.", "The magnetic order is undecided, since the lowest states are too close to rank with confidence.", "The gap depends on the order: in r²SCAN and on the same k-points, another state, with opposed spins and no net moment, has a gap that is 0.31 eV wider."]}, "run_times": {"this_property": ["r²SCAN single point with electric field gradients (18 atoms, 150 k-points, spin-polarised): 55 s on 4 vCPUs (AMD EPYC)."]}}